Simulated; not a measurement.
{"formula": "LiRuIn2", "space_group": "Fm-3m", "property": "surface energy and work function", "of": {"face": "(1 1 1)", "termination": "half a plane of Li, with In at 0.93 Å beneath it as cut"}, "method": {"name": "r²SCAN on a slab", "program": "dft", "known_error": "In our r²SCAN tests, work functions were 0.2 eV too low on average and up to 0.7 (37 faces of 16 crystals), and five elements' mean surface energies within 21% of measurement; compounds' are untested."}, "notes": ["The surface stress is rough: in our test on one face of a metal, it went from 0.8 to 1.9 N/m with the mesh and the thickness.", "The cut leaves half of one plane on each side, and a face that ends in a whole plane can have very different values.", "The cut breaks 22.1 Li–In (2.80 Å), 16.6 In–In (3.23 Å), 16.6 Li–Ru (3.23 Å) and 11.1 Ru–In (2.80 Å) bonds per nm², for the two new faces together.", "The slab is bare and stoichiometric. A learned potential (PET-OMat) chose its cut and starting positions, from which r²SCAN relaxed it. A reconstruction may have been missed, and no other thickness was tried."], "values": {"surface_energy_J_per_m2": 0.94, "work_function_eV": 3.51, "tensile_surface_stress_averaged_over_directions_N_per_m": 1.8, "outer_atoms_move_out_from_slab_middle_A": {"Li": -0.04}}, "structure": {"cell": {"a": 6.464}, "sites": [["Li", "4a", 0, 0, 0], ["Ru", "4b", 0.5, 0.5, 0.5], ["In", "8c", 0.25, 0.25, 0.25]], "relaxed_in": "r²SCAN", "starting_structure": "a measured one from the Crystallography Open Database", "slab": {"atoms": 32, "thickness_A": 14.9, "surface_cell": {"a": 4.57, "b": 7.92, "gamma": 90.0}}}, "ground_state": {"method": "r²SCAN", "program": "dft", "energy_above_hull_meV_per_atom": 54, "magnetic_order": "none"}, "notes_on_the_results": {"notes": ["Another cut of this face gives 0.97 J/m², as the mean of its two sides."]}, "run_times": {"this_property": ["The learned potential PET-OMat, first guess at the structure, which DFT may not use (4 atoms): 6 s on 4 vCPUs (AMD EPYC).", "The learned potential PET-OMat, screening and relaxations of candidate slabs, 3 runs (at most 112 atoms): from 28 s (1 face) to 91 s (8 faces) on 16 vCPUs (AMD EPYC), summing to 2.7 min.", "r²SCAN relaxation in a fixed cell, 5 runs (cell with vacuum): from 21 s (28 atoms, 48 k-points, 5 steps) to 42 s (40 atoms, 36 k-points, 4 steps) on 16 vCPUs (AMD EPYC), summing to 2.3 min.", "r²SCAN single point, 5 runs: from 32 s (4 atoms, 2,592 k-points) to 69 s (4 atoms, 3,132 k-points) on 4 vCPUs (AMD EPYC), summing to 4.0 min.", "r²SCAN single point, 5 runs: from 14 s (20 atoms, 144 k-points, cell with vacuum) to 41 s (40 atoms, 81 k-points, cell with vacuum) on 16 vCPUs (AMD EPYC), summing to 2.3 min.", "Together these used 2.2 vCPU-hours.", "These runs were for 5 cuts of its faces together."]}}